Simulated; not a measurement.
{"formula": "PbTc2O3F6", "space_group": "P-3m1", "property": "a calculation that gave no result", "of": {"calculation": "the spins' linear response", "settings": {"transition": "Curie", "functional": "r2SCAN"}}, "method": {"name": "the spins' linear response, for the crystal as relaxed in r²SCAN", "program": "dft"}, "notes": ["The remaining notes are on the crystal's structure and ground state.", "Without a U, r²SCAN can turn an insulating oxide or halide with moments into a metal.", "r²SCAN can give a metal moments that are too large, or that the real one lacks, and can choose the wrong order."], "caution": "The crystal's structure or ground state is in some doubt; see the notes after the results.", "structure": {"cell": {"a": 5.551, "c": 7.705}, "sites": [["Pb", "1a", 0, 0, 0], ["Tc", "2d", "1/3", "2/3", 0.3858], ["O", "3f", 0.5, 0, 0.5], ["F", "6i", 0.1789, 0.8211, 0.2198]], "relaxed_in": "r²SCAN", "starting_structure": "a calculated one from the Alexandria database"}, "ground_state": {"method": "r²SCAN", "program": "dft", "energy_above_hull_meV_per_atom": 4, "magnetic_order": "ferromagnetic", "kind_of_order_is_decided_in_this_method": false}, "notes_on_the_results": {"notes": ["The calculation in r²SCAN gave no ordering temperature. In this calculation the moments die, so there is nothing to couple.", "The remaining notes are on the crystal's structure and ground state.", "The magnetic order is undecided, since the lowest states are too close to rank with confidence."]}, "run_times": {"this_calculation": ["r²SCAN single point (12 atoms, 100 k-points, spin-polarised, light settings): 15 s on 4 vCPUs (Intel Xeon)."]}}